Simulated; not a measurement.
{"material": "amorphous In₂₉Zn₂₉Sn₂₅Ga₁₇ oxide", "family": "amorphous oxide semiconductors", "design": {"base": "Zn", "second": "Ga", "second_percent": 17, "third": "Sn", "third_percent": 25, "fourth": "In", "fourth_percent": 29}, "nominal_atomic_percent": {"Ga": 6.85, "In": 11.69, "O": 59.68, "Sn": 10.08, "Zn": 11.69}, "method": "One cell of this glass, which learned potentials quenched from the melt and DFT then relaxed. One cell's values scatter about the glass's. Springs kept the hot anions from pairing. So fast a quench leaves more disorder than a real glass has, and the composition may really crystallise or unmix. VASP then calculated the cells in r²SCAN+rVV10 at one k-point, without spin. A cell counts as relaxed if no force is over 0.15 eV/Å. A learned potential proposes how the ions follow a strain or a field, and directions in which it slides are pinned. That can leave one cell's modulus a fifth too high. The moduli are Voigt's averages, an upper bound. Neighbours are counted within 1.32 times the cation's usual distance to its three nearest anions, and their means are over the cations. The mean bond length averages each kind of bond's median. The formation energy is from the elements' crystals and molecules, whose runs had their own cutoff and k-meshes, with no correction. The electrons' responses are plain r²SCAN's. ε∞ is from our DFT code, by perturbation theory on a 3×3×3 mesh, with the cells as VASP had relaxed them. The ions' part of κ is VASP's, with Born charges from a finite field at one k-point. The spectrum is VASP's, of independent electrons on a 3×3×3 mesh, with the empty bands raised by HSE06's shift. Tauc's line is fitted where α is 30,000 to 200,000 per cm, and no gap is given where it ends well below the cells' lowest transitions. The index is at 633 nm, from our DFT code's ε∞, with that spectrum's dispersion.", "check_against_measurements": {"summary": "Against measurements on dense films and bulk glasses of oxides and oxynitrides, this method's mean error, and its root-mean-square error in a change, were: density 1% low and 5% (45 cases); Young's modulus 18% low and 21% (29 cases); index 1% high and 3% (34 cases); dielectric constant κ 3% low and 37% (76 cases); Tauc gap 13% low and 23% (31 cases, and 1 with no value). Over amorphous materials of all sorts, they were 1% high and 2% for 50 bond lengths, and 1% high and 13% for 53 coordination numbers. No formation energy or thermal conductivity was compared. Those cases had ε∞ from VASP's finite field at one k-point, so the index and κ with our DFT code's ε∞ haven't been compared with measurements.", "properties": {"density": {"bar": "met", "least_change_taken_as_resolved": "12%"}, "Young's modulus": {"bar": "missed, with an error in a change of 21% (23% among films), against a bar of 11% and 64% for predicting no change", "least_change_taken_as_resolved": "26%"}, "refractive index": {"bar": "missed, with an error in a change of 4.1% among films, against a bar of 3.5% and 19% for predicting no change", "least_change_taken_as_resolved": "7%"}, "dielectric constant κ": {"bar": "missed, with an error in a change of 37% (45% among films), against a bar of 15% and 90% for predicting no change", "least_change_taken_as_resolved": "57%"}, "mean bond length": {"bar": "missed, with an error in a change of 2.7% among films, against a bar of 2% and 22% for predicting no change", "least_change_taken_as_resolved": "4%"}, "mean coordination number": {"bar": "missed, with an error in a change of 13% (15% among films), against a bar of 10% and 69% for predicting no change", "least_change_taken_as_resolved": "17%"}}}, "atoms_in_the_cell": {"Ga": 6, "In": 12, "O": 58, "Sn": 10, "Zn": 11}, "density_g_per_cm3": 6.344, "youngs_modulus_gpa": 121.338, "mean_coordination": 5.103, "mean_bond_length_angstrom": 2.052, "formation_energy_ev_per_atom": -1.77, "static_dielectric_constant": 15.85, "refractive_index": 2.125, "bulk_modulus_gpa": 113.201, "shear_modulus_gpa": 45.914, "electronic_dielectric_constant": 4.276, "hse06_gap_between_levels_at_gamma_ev": 2.349, "failures": [], "structure_from_the_learned_potential": {"cubic_cell_side_angstrom": 10.689, "positions_angstrom": {"Ga": [[8.03, 0.54, 8.96], [2.132, 5.314, 8.723], [3.894, 0.696, 2.29], [6.727, 0.271, 4.108], [1.211, 9.644, 1.491], [5.132, 10.327, 6.728]], "In": [[7.225, 2.395, 0.487], [8.819, 9.934, 1.309], [7.558, 5.298, 9.071], [3.22, 4.877, 5.809], [1.633, 5.948, 1.456], [5.779, 9.052, 1.519], [8.978, 8.228, 6.955], [8.016, 6.478, 1.651], [4.749, 6.249, 10.536], [10.204, 2.747, 8.698], [10.457, 7.264, 9.749], [10.003, 1.0, 5.634]], "O": [[6.782, 2.029, 8.886], [0.224, 8.545, 8.003], [3.119, 2.307, 1.824], [3.561, 0.493, 6.042], [0.742, 3.252, 10.37], [9.914, 3.268, 4.923], [6.651, 6.48, 3.448], [3.465, 1.569, 9.22], [2.572, 10.214, 2.765], [4.363, 8.556, 6.345], [5.89, 6.88, 8.844], [10.485, 10.052, 2.629], [6.681, 5.523, 0.348], [1.717, 8.682, 4.999], [7.512, 8.277, 0.528], [4.252, 3.796, 4.081], [3.708, 4.695, 9.415], [8.181, 1.32, 4.455], [6.509, 3.179, 2.427], [7.274, 3.926, 5.16], [1.933, 0.046, 0.089], [8.876, 4.833, 2.745], [2.744, 6.414, 7.333], [7.376, 7.235, 5.995], [8.684, 3.689, 10.166], [9.085, 2.308, 1.849], [5.93, 1.521, 6.377], [5.408, 10.011, 8.568], [3.756, 5.478, 1.589], [1.693, 6.467, 10.091], [9.833, 0.833, 9.683], [9.736, 9.588, 5.476], [4.793, 0.122, 0.809], [4.843, 6.123, 5.529], [4.303, 8.314, 0.142], [9.117, 7.648, 3.094], [10.609, 9.1, 0.091], [8.837, 6.817, 8.614], [8.793, 1.505, 7.307], [7.232, 9.925, 2.703], [1.406, 4.76, 4.975], [8.117, 9.531, 8.34], [0.751, 1.147, 7.624], [1.424, 7.826, 2.372], [4.783, 8.45, 3.29], [6.147, 4.274, 7.85], [1.117, 1.437, 4.69], [3.675, 3.193, 6.986], [10.035, 5.982, 0.697], [0.962, 4.164, 2.231], [2.485, 9.639, 8.448], [7.534, 0.365, 0.118], [10.03, 6.677, 5.588], [0.841, 4.346, 7.819], [5.268, 3.122, 0.152], [5.075, 1.012, 3.633], [8.926, 4.16, 7.449], [6.432, 9.77, 5.458]], "Sn": [[10.593, 8.503, 4.025], [4.581, 3.68, 2.013], [3.856, 10.16, 9.818], [4.826, 3.055, 8.831], [10.444, 4.804, 6.162], [7.328, 2.852, 6.909], [10.022, 3.935, 1.053], [5.82, 7.888, 4.908], [0.601, 10.28, 9.048], [8.276, 3.113, 3.578]], "Zn": [[2.258, 10.633, 4.738], [5.871, 4.944, 4.379], [8.38, 6.398, 4.476], [4.522, 2.13, 5.202], [4.734, 6.928, 7.388], [1.034, 3.147, 3.853], [2.562, 1.581, 7.32], [2.966, 8.299, 3.48], [6.815, 8.516, 9.266], [2.199, 2.109, 0.097], [2.219, 8.335, 6.957]]}}, "structure_relaxed_by_dft": {"cubic_cell_side_angstrom": 10.662, "positions_angstrom": {"Ga": [[8.004, 0.535, 8.933], [2.121, 5.296, 8.707], [3.877, 0.702, 2.291], [6.711, 0.275, 4.119], [1.208, 9.622, 1.498], [5.126, 10.3, 6.718]], "In": [[7.198, 2.383, 0.486], [8.802, 9.909, 1.312], [7.534, 5.287, 9.036], [3.209, 4.88, 5.787], [1.63, 5.933, 1.456], [5.766, 9.039, 1.515], [8.951, 8.198, 6.924], [7.987, 6.463, 1.634], [4.734, 6.241, 10.509], [10.172, 2.736, 8.668], [10.426, 7.248, 9.724], [9.991, 0.994, 5.626]], "O": [[6.75, 2.027, 8.858], [0.222, 8.523, 7.976], [3.086, 2.317, 1.837], [3.55, 0.494, 6.045], [0.748, 3.26, 10.327], [9.894, 3.248, 4.913], [6.612, 6.47, 3.404], [3.45, 1.564, 9.19], [2.568, 10.179, 2.767], [4.351, 8.534, 6.324], [5.879, 6.856, 8.818], [10.455, 10.037, 2.645], [6.657, 5.492, 0.346], [1.713, 8.638, 4.99], [7.497, 8.259, 0.52], [4.219, 3.798, 4.066], [3.698, 4.68, 9.403], [8.174, 1.316, 4.451], [6.495, 3.172, 2.429], [7.25, 3.919, 5.14], [1.927, 0.056, 0.093], [8.854, 4.843, 2.777], [2.735, 6.397, 7.312], [7.377, 7.184, 5.954], [8.655, 3.669, 10.137], [9.071, 2.303, 1.849], [5.926, 1.51, 6.336], [5.408, 9.991, 8.561], [3.744, 5.474, 1.593], [1.696, 6.465, 10.072], [9.81, 0.831, 9.679], [9.714, 9.566, 5.464], [4.79, 0.142, 0.807], [4.836, 6.111, 5.51], [4.291, 8.301, 0.138], [9.09, 7.629, 3.067], [10.577, 9.074, 0.103], [8.829, 6.783, 8.571], [8.767, 1.501, 7.29], [7.218, 9.902, 2.706], [1.403, 4.756, 4.945], [8.1, 9.499, 8.305], [0.737, 1.136, 7.603], [1.421, 7.799, 2.373], [4.774, 8.445, 3.281], [6.117, 4.269, 7.821], [1.139, 1.432, 4.692], [3.661, 3.193, 6.963], [9.995, 5.962, 0.691], [0.958, 4.15, 2.22], [2.48, 9.603, 8.439], [7.506, 0.357, 0.123], [10.031, 6.676, 5.555], [0.837, 4.327, 7.785], [5.236, 3.1, 0.16], [5.055, 1.014, 3.639], [8.9, 4.158, 7.417], [6.447, 9.727, 5.465]], "Sn": [[10.561, 8.461, 4.022], [4.562, 3.675, 2.009], [3.847, 10.143, 9.799], [4.808, 3.049, 8.811], [10.418, 4.795, 6.127], [7.305, 2.851, 6.882], [9.999, 3.924, 1.041], [5.815, 7.863, 4.89], [0.598, 10.248, 9.031], [8.26, 3.104, 3.57]], "Zn": [[2.267, 10.586, 4.74], [5.854, 4.933, 4.345], [8.366, 6.333, 4.433], [4.487, 2.141, 5.2], [4.725, 6.904, 7.368], [1.06, 3.125, 3.833], [2.538, 1.595, 7.297], [2.965, 8.259, 3.485], [6.789, 8.502, 9.25], [2.196, 2.112, 0.095], [2.213, 8.312, 6.945]]}}, "run_times": ["r²SCAN response to a field in our DFT code, 4 runs (97 to 104 atoms): 27 to 34 s each on one H100."]}